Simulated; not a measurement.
{"formula": "Tl2Ag2HfTe4", "space_group": "C2/m", "property": "refractive index and optical absorption", "method": {"name": "r²SCAN with spin–orbit coupling, by independent particles, with the shift that would give HSE06's gap without the coupling, and without excitons, local fields or phonons", "program": "dft", "known_error": "In our tests it missed 15 measured gaps of compounds of Tl, Pb or Bi by 0.4 eV on average, mostly too low, and eight refractive indices were 4% too high."}, "notes": ["Each transition is smeared by 0.1 eV, which limits how well an onset is placed.", "The onsets share the error of HSE06's gap. In our tests on nine compounds of Cu with an early transition metal, HSE06 was usually too wide, by 0.3 eV on average, and in two such oxides of Ag it was within 0.25.", "The remaining notes are on the crystal's structure and ground state.", "The ground state's two gaps alone don't show whether spin–orbit coupling has inverted the bands.", "r²SCAN+rVV10 puts Cu's and Ag's filled d levels too high, so such a compound's gap is typically 0.6 to 1.1 eV too narrow, and can close."], "caution": "Some of these results are doubtful; see the notes after them.", "values": {"refractive_index_at_long_wavelengths": 3.8, "electronic_permittivity": 14.4, "refractive_index_at_589_nm": 4.27, "refractive_index_at_589_nm_by_polarisation": {"at 21° from a": 4.15, "along b": 4.16, "at 43° from c": 4.53}, "birefringence_at_long_wavelengths": 0.572, "birefringence_at_589_nm": 0.378, "abbe_number": null, "onset_of_direct_absorption_at_1_per_μm_eV": 0.59, "onset_above_band_gap_eV": 0.05, "onset_of_direct_absorption_at_10_per_μm_eV": 1.63, "direct_absorption_at_589_nm_per_μm": 35, "efficiency_of_an_ideal_solar_cell_0.5_μm_thick_by_direct_absorption_percent": 15.9}, "structure": {"cell": {"a": 16.043, "b": 4.25, "c": 8.263, "beta": 111.85}, "sites": [["Tl", "4i", 0.1368, 0, 0.5876], ["Ag", "4i", 0.3129, 0, 0.0213], ["Hf", "2a", 0, 0, 0], ["Te", "4i", 0.1932, 0, 0.2125], ["Te", "4i", 0.4927, 0, 0.2384]], "relaxed_in": "r²SCAN+rVV10", "starting_structure": "a calculated one from the Alexandria database"}, "ground_state": {"method": "r²SCAN+rVV10", "program": "dft", "energy_above_hull_meV_per_atom": 21, "magnetic_order": "none"}, "notes_on_the_results": {"notes": ["Every transition is moved up by 0.30 eV, which without the coupling would make the least direct gap 0.61 eV, as in HSE06. The coupling narrows r²SCAN's least direct gap by 0.07 eV, to 0.24 eV, which the shift makes 0.54 eV. It narrows r²SCAN's band gap by 0.07 eV, and the same change turns the 0.61 eV in HSE06 into 0.54 eV.", "Some polarisation reaches 1 per μm at 0.54 eV, and at 1.10 eV all of them do, a spread of 0.56 eV. The first polarisation lies along b and the last at 9° from c, 90° apart.", "Up to 8 eV, the mean ε₂, smoothed by 0.1 eV, has peaks of 3.3 at 0.8 eV and 14 at 2.4 eV.", "Light of 589 nm lies above the direct gap, so the index there is the real part of a complex one, which we haven't tested and which can change fast with the wavelength. The mean index doesn't rise from 656 nm to 486, where it is 4.65 and 3.62, so it has no Abbe number.", "Sunlight (AM1.5G) offers 65.3 mA/cm² above the band gap of 0.54 eV, of which a film 500 nm thick on a mirror, with no reflection at its front, absorbs 61.9. With only the radiative loss of a perfect absorber with that gap, a film's efficiency would be 15.9%. That is as uncertain as the absorption near the edge.", "Without the coupling, by the same functional and shift, absorption would reach 1 per μm at 0.71 eV, which is 0.10 eV above its band gap of 0.61 eV; the spread between polarisations would be 0.54 eV; at 589 nm the absorption would be 26 per μm and the index 4.45; a film's efficiency would be 18.0%.", "The shift exceeds the unshifted direct gap with the coupling, so the strength of the absorption near the edge is uncertain."]}, "run_times": {"this_property": ["r²SCAN single point, 2 runs (9 atoms): 8 s (36 k-points) and 22 s (160 k-points) on 4 vCPUs (Intel Xeon).", "r²SCAN single point with band energies (9 atoms, 96 k-points, bands at 138 k-points): 11 s on 16 vCPUs (Intel Xeon).", "r²SCAN single point with band energies (9 atoms, 96 k-points, bands at 26 k-points): 20 s on 4 vCPUs (Intel Xeon).", "HSE06 single point with band energies, 2 runs (9 atoms, 80 k-points): 42 s (bands at 6 k-points) and 45 s (bands at 5 k-points) on 16 vCPUs (Intel Xeon).", "HSE06 single point (9 atoms, 80 k-points): 18 s on 16 vCPUs (AMD EPYC).", "r²SCAN+SOC single point with band energies (9 atoms, 60 k-points, with a search for the band edges over many further k-points): 22 s on 16 vCPUs (Intel Xeon).", "r²SCAN+SOC ground state and band symmetries (9 atoms, 144 k-points): 1.7 min on 16 vCPUs (Intel Xeon).", "r²SCAN+SOC single point with independent-particle optics (9 atoms, 144 k-points, 1,152-point k-mesh for the optics, 258 bands): 5.1 min on 16 vCPUs (AMD EPYC).", "r²SCAN single point with independent-particle optics (9 atoms, 144 k-points, 1,152-point k-mesh for the optics, 129 bands): 78 s on 16 vCPUs (Intel Xeon).", "r²SCAN single point with independent-particle optics (9 atoms, 135 k-points, 129 bands, k·p interpolation between the k-points): 2.3 min on 4 vCPUs (Intel Xeon).", "Together these used 3.0 vCPU-hours."]}}